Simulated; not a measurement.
{"formula": "Mg2(SeO3)F2", "space_group": "Pnma", "property": "point defect", "of": {"defect": "F vacancy"}, "method": {"name": "DD-RSH-CAM supercell at one k-point, with the atoms held where r²SCAN left them after a search in PBEsol, and corrected for its size", "program": "VASP 6.6.1, with our DFT code for the band gap and the permittivities, and pydefect 0.10.1 for the correction", "known_error": "Seven anion vacancies' levels were 0.2 eV from measured ones on average."}, "notes": ["Charges from +1 to −3 were calculated, in a supercell of 128 atoms whose images lie 12.4 Å apart. There, at one mean-value k-point, away from Γ, VASP relaxed eleven defect structures with PBEsol, and then, with r²SCAN, the best at each charge that the defect held. A relaxation stops, often at its first step in the second functional, once it is predicted to gain under 4 meV more in the first or 8 meV in the second, and that gain is counted. One that runs out of steps may have up to 50 meV left. The size correction (after Kumagai and Oba) uses a static permittivity of 5.6 to 7.3 by axis.", "A charge more negative than −1 would be unusual for this defect, and isn't counted.", "Only the nearest neighbours are listed, so longer bonds may be left out.", "In our tests on nine oxides of Zn, Cd or main-group metals, DD-RSH-CAM's gap was always wider than the measured one, by 0.7 eV on average. So this gap may be too wide, and levels may lie nearer one edge or both than is given.", "The remaining notes are on the crystal's structure and ground state.", "The gap in r²SCAN is typically 20 to 30% too narrow, by our tests."], "caution": "Some of these results are doubtful; see the notes after them.", "structure": {"cell": {"a": 7.156, "b": 10.107, "c": 5.193}, "sites": [["Mg", "8d", 0.0938, 0.0629, 0.2469], ["Se", "4c", 0.3193, 0.25, 0.8477], ["O", "4c", 0.163, 0.25, 0.1027], ["O", "8d", 0.0407, 0.621, 0.4273], ["F", "8d", 0.159, 0.5417, 0.9251]], "relaxed_in": "r²SCAN", "starting_structure": "a guess, made by putting other elements into another crystal's structure, and relaxing or resizing it with learned potentials"}, "values": {"host_band_gap_eV": 9.13, "stable_charges": [1, 0, -1], "further_charges_may_be_stable": true, "transition_levels": [{"charges": "+1/0", "above_valence_band_eV": 6.57, "below_conduction_band_eV": 2.56}, {"charges": "0/-1", "above_valence_band_eV": 7.17, "below_conduction_band_eV": 1.96}]}, "ground_state": {"method": "r²SCAN", "program": "our DFT code", "energy_above_hull_meV_per_atom": 0, "magnetic_order": "none"}, "notes_on_the_results": {"notes": ["VASP then ran DD-RSH-CAM on five of the defect's structures and on the perfect cell, with the atoms held. Those are the states that were stable in r²SCAN or might become so, and the hybrid hasn't tested any other charge. The valence-band top is the perfect cell's highest level, moved by r²SCAN's step from its k-point to the true top, and the gap of 9.1 eV is DD-RSH-CAM's by our DFT code. DD-RSH-CAM's share of exact exchange falls from 100% at short range to 37% at long range, which is the inverse of the crystal's electronic permittivity, and is half way between at 0.3 Å.", "The study in r²SCAN has these doubts. At a charge of −3, but for the move of the conduction-band bottom to HSE06's, electrons are bound hardly more deeply than in the perfect crystal, if at all, and may lie on the host. So that charge isn't counted. With the Fermi level at the conduction-band bottom, O on F's site and a distant vacancy of O together cost 5.3 eV less, so there this vacancy may turn into such a pair. Whether a charge more negative than −1 is stable isn't known, since that turns on an energy that this method can't give. The hybrid ran only on its structures, so a level beside a charge of −3 isn't settled here either.", "As the Fermi level rises through the gap, the defect's charge seems to go from +1 to 0, then −1, then −3. (+1/0) lies 6.57 eV above the valence-band top and 2.56 eV below the conduction-band bottom. (0/−1) lies 7.17 eV above the valence-band top and 1.96 eV below the conduction-band bottom. (−1/−3) isn't settled, and came out 7.35 eV above the valence-band top and 1.78 eV below the conduction-band bottom. It takes more than one electron at once (negative U), and there the charge −2 lies 0.28 eV higher.", "Counting from the valence-band top, the study from r²SCAN's energies, in HSE06's gap of 6.8 eV, has (+1/0) at 4.97 eV; (0/−1) at 5.17 eV; (−1/−3) at 5.58 eV. That puts (+1/0) 1.84 eV, (0/−1) 1.64 eV and (−1/−3) 1.23 eV below HSE06's conduction-band bottom. Not all of that study's levels are settled.", "At a charge of +1, its 3 nearest Mg (at first 2.02 Å away) move about 0.25 Å outwards. At a charge of 0, with one unpaired electron and 63% of the atoms' spin on three Mg, three O and one F, its 3 nearest Mg (at first 2.02 Å away) move about 0.05 Å outwards. At a charge of −1, its 3 nearest Mg (at first 2.02 Å away) move about 0.3 Å outwards. At a charge of −3, one O atom nearby moves 1.1 Å, and then has 2 Mg at 1.98 to 2.02 Å and 2 Se at 2.20 to 2.31 Å, while 2 other O atoms move 0.8 to 1.0 Å.", "At a charge of −3, DD-RSH-CAM leaves a force of 1.9 eV/Å, net of any in the perfect cell, on an atom, so that state might gain up to some tenths of an eV by relaxing.", "At a charge of −3 the defect has more electrons than its kind usually holds. The extra electrons may be trapped on the host's atoms beside it, and no run shows whether they would be lower if trapped far away."]}, "run_times": {"this_property": ["Our DFT code, r²SCAN DFPT permittivity and Born charges with their ground state (32 atoms, 36 k-points, further k-points of its own for the field's response): 17 s on 16 vCPUs (Intel Xeon).", "Our DFT code, RPA@r²SCAN dielectric matrix at one q-point with its ground state (32 atoms, 2 k-points, 1,567 empty bands, 150 eV screening cutoff): 59 s on 16 vCPUs (Intel Xeon).", "Our DFT code, DD-RSH-CAM single point (32 atoms, 18 k-points): 1.8 min on 16 vCPUs (Intel Xeon).", "Our DFT code, DD-RSH-CAM's screened stand-in single point with band energies (32 atoms, 18 k-points, bands at 4 k-points): 4.0 min on 16 vCPUs (Intel Xeon).", "Our DFT code, r²SCAN single point (32 atoms, 36 k-points): 8 s on 4 vCPUs (AMD EPYC).", "Our DFT code, HSE06 single point with band energies (32 atoms, 18 k-points, bands at 4 k-points): 2.4 min on 16 vCPUs (Intel Xeon).", "Our DFT code, r²SCAN single point with band energies (32 atoms, 64 k-points, bands at 4 k-points): 14 s on 16 vCPUs (Intel Xeon).", "Our DFT code, r²SCAN DFPT Γ-point phonons, permittivity and Born charges with their ground state (32 atoms, 36 k-points, further k-points of its own for the field's response): 78 s on 16 vCPUs (AMD EPYC).", "pydefect, finite-size charge corrections, 16 runs: 2 to 4 s each on 4 vCPUs (AMD EPYC), summing to 42 s.", "Its runs, timed or not, include those on the perfect crystal, and the semilocal search for the defect's structures."]}}